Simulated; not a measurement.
{"formula": "LuVO4", "space_group": "I4_1/amd", "property": "relaxed structure and ground state", "method": {"name": "SCAN", "program": "VASP 6.6.1", "in_general": "The crystal is relaxed with density functional theory in VASP, a plane-wave PAW code, using SCAN, a meta-GGA functional, with spin. DFT starts from a learned potential's guess (PET-MAD or PET-OMat) where that lies near the starting structure, and from the starting structure too where the guess goes far. A few collinear magnetic orders are tried wherever a moment survives, and the relaxation keeps the starting symmetry unless such an order lowers it. All this is at 0 K, for perfectly ordered crystals, without zero-point energy, spin–orbit coupling, a Hubbard U or long-range dispersion forces. VASP gives the energies, forces and stresses, and our own optimiser moves the atoms and the cell, with the stress corrected for the finite cutoff."}, "structure": {"origin_choice": 2, "cell": {"a": 7.006, "c": 6.192}, "sites": [["Lu", "4a", 0, 0.75, 0.125], ["V", "4b", 0, 0.25, 0.375], ["O", "16h", 0, 0.0632, 0.199]], "relaxed_in": "SCAN", "starting_structure": "a measured one from the Crystallography Open Database", "before_relaxation": {"space_group": "I4_1/amd", "origin_choice": 2, "cell": {"a": 7.023, "c": 6.23}, "sites": [["Lu", "4a", 0, 0.75, 0.125], ["V", "4b", 0, 0.25, 0.375], ["O", "16h", 0, 0.0638, 0.2039]]}}, "values": {"volume_Å3_per_atom": 12.66, "density_g_per_cm3": 6.34, "formation_energy_eV_per_atom": -3.26, "band_gap_eV": 3.32, "least_direct_gap_eV": 3.32, "magnetic_order": "none"}, "measured": ["Measured at 298 K: a = 7.023 Å and c = 6.230 Å (Patwe et al., American Mineralogist, 2009; COD 9013518). The relaxed volume is 1.1% smaller. In the measured cell, the relaxed fractional coordinates put every atom within 0.04 Å of its measured place."], "notes_on_the_results": {"notes": ["Relaxed LuVO₄: space group I4_1/amd, 12 atoms in the primitive cell, 12.66 Å³ per atom, 6.34 g/cm³", "Neighbours: Lu has 8 O (4 at 2.24 and 4 at 2.40 Å) [distorted LuO₈ triangular dodecahedron]. V has 4 O at 1.70 Å [VO₄ tetrahedron, angles 100 to 114°]. O has 1 V at 1.70 Å and 2 Lu at 2.24 and 2.40 Å. The shortest Lu–V distance is 3.10 Å, Lu–Lu 3.83 Å and V–V 3.83 Å.", "Formation energy: −3.260 eV per atom, from hcp Lu (space group P6_3/mmc, ferromagnetic in SCAN, unlike the real metal), bcc V (space group Im-3m, ferromagnetic in SCAN, unlike the real metal) and O₂ molecules.", "Magnetism: no moments survive from a start with parallel spins.", "Band gap (SCAN): 3.32 eV, direct, at Γ."]}, "run_times": {"this_calculation": ["VASP, SCAN single point, 2 runs (12 atoms): 4.5 min (5×5×5 k-mesh) and 27 min (32 k-points, spin-polarised, light settings) on 4 vCPUs (AMD EPYC).", "The learned potential PET-OMat, finite-difference Hessian to precondition DFT's relaxation (12 atoms): 8 s on 4 vCPUs (Intel Xeon).", "VASP, SCAN relaxation (12 atoms, 32 k-points, 3 steps): 6.7 min on 16 vCPUs (AMD EPYC).", "VASP, SCAN single point with band energies (12 atoms, 4×4×4 k-mesh, bands at 64 k-points): 5.8 min on 16 vCPUs (AMD EPYC).", "Together these used 5.4 vCPU-hours."]}}